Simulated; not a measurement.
{"formula": "RbK3Cr2O8", "space_group": "P-3m1", "property": "electric field gradients and quadrupole couplings", "method": {"name": "r²SCAN", "program": "dft", "known_error": "In our tests on 74 crystals, 83 quadrupole couplings of various elements lay typically 10% from the measured ones, and within 25% four times in five, though small ones can be far off."}, "notes": ["The gradients are for atoms at rest. Vzz is the tensor's principal value of largest size. A coupling is the size of eQVzz/h, for the isotope's tabulated quadrupole moment Q (Stone, IAEA, INDC(NDS)-0833, 2021). A site's number counts its element's sites in the structure's order.", "The remaining notes are on the crystal's structure and ground state.", "In a chromate or an alkali metal's vanadate, the gap in r²SCAN can be too wide, as four were by 15 to 23% in our tests."], "values": {"sites": {"Rb": {"Vzz_1e21_V_per_m2": -11.0, "asymmetry": 0.0, "isotope": "87Rb", "quadrupole_coupling_size_MHz": 35.5, "highest_NQR_line_MHz": 17.7}, "K1": {"Vzz_1e21_V_per_m2": -2.15, "asymmetry": 0.0, "Vzz_axis": "along c", "isotope": "39K", "quadrupole_coupling_size_MHz": 3.13, "highest_NQR_line_MHz": 1.57}, "K2": {"Vzz_1e21_V_per_m2": 0.54, "asymmetry": 0.0, "Vzz_axis": "along c (towards a neighbouring O)", "isotope": "39K", "quadrupole_coupling_size_MHz": 0.794, "highest_NQR_line_MHz": 0.397}, "Cr": {"Vzz_1e21_V_per_m2": -0.72, "asymmetry": 0.0, "isotope": "53Cr", "quadrupole_coupling_size_MHz": 2.61, "highest_NQR_line_MHz": 1.31}, "O1": {"Vzz_1e21_V_per_m2": 2.73, "asymmetry": 0.0, "isotope": "17O", "quadrupole_coupling_size_MHz": 1.69, "highest_NQR_line_MHz": 0.507}, "O2": {"Vzz_1e21_V_per_m2": 2.97, "asymmetry": 0.36, "isotope": "17O", "quadrupole_coupling_size_MHz": 1.84, "highest_NQR_line_MHz": 0.539}}}, "structure": {"cell": {"a": 5.924, "c": 8.568}, "sites": [["Rb", "1a", 0, 0, 0], ["K", "1b", 0, 0, 0.5], ["K", "2d", "1/3", "2/3", 0.2157], ["Cr", "2d", "1/3", "2/3", 0.6986], ["O", "2d", "1/3", "2/3", 0.5091], ["O", "6i", 0.1824, 0.8176, 0.7638]], "relaxed_in": "r²SCAN", "starting_structure": "a calculated one from the Alexandria database"}, "ground_state": {"method": "r²SCAN", "program": "dft", "energy_above_hull_meV_per_atom": 56, "magnetic_order": "none"}, "run_times": {"this_property": ["r²SCAN single point with electric field gradients (14 atoms, 240 k-points): 21 s on 4 vCPUs (Intel Xeon)."]}}